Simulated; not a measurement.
{"formula": "LaNiCuAl", "space_group": "R3m", "property": "electric field gradients and quadrupole couplings", "method": {"name": "r²SCAN", "program": "our DFT code", "known_error": "In our tests on 74 crystals, 83 quadrupole couplings of various elements lay typically 10% from the measured ones, and within 25% four times in five, though small ones can be far off."}, "notes": ["The gradients are for atoms at rest. Vzz is the tensor's principal value of largest size. A coupling is the size of eQVzz/h, for the isotope's tabulated quadrupole moment Q (Stone, IAEA, INDC(NDS)-0833, 2021).", "The gradient at Ni is less sure than the known error says. In our repeats of gradients over 0.3 × 10²¹ V/m² that passed our other checks, our DFT code's and VASP's sizes differed by over a quarter at 17 of 48 sites of Ni and 12 of 44 of Ir, against 4% of all others."], "caution": "Some of these results are doubtful; see the notes after them.", "structure": {"cell": {"a": 4.244, "c": 14.762}, "sites": [["La", "3a", 0, 0, 0], ["Ni", "3a", 0, 0, 0.1902], ["Cu", "3a", 0, 0, 0.8037], ["Al", "3a", 0, 0, 0.5073]], "relaxed_in": "r²SCAN", "starting_structure": "a calculated one from the Alexandria database"}, "values": {"sites": {"La": {"Vzz_1e21_V_per_m2": -8.68, "asymmetry": 0.0, "isotope": "139La", "quadrupole_coupling_size_MHz": 43.2, "highest_NQR_line_MHz": 9.26}, "Ni": {"Vzz_1e21_V_per_m2": 7.35, "asymmetry": 0.0, "isotope": "61Ni", "quadrupole_coupling_size_MHz": 28.8, "highest_NQR_line_MHz": 14.4}, "Cu": {"Vzz_1e21_V_per_m2": 7.99, "asymmetry": 0.0, "Vzz_axis": "along c", "isotope": "63Cu", "quadrupole_coupling_size_MHz": 42.5, "highest_NQR_line_MHz": 21.2}, "Al": {"Vzz_1e21_V_per_m2": 3.77, "asymmetry": 0.0, "isotope": "27Al", "quadrupole_coupling_size_MHz": 13.3, "highest_NQR_line_MHz": 4.0}}}, "ground_state": {"method": "r²SCAN", "program": "our DFT code", "energy_above_hull_meV_per_atom": 23, "magnetic_order": "none"}, "notes_on_the_results": {"notes": ["By Löwdin's projections, Cu's d orbitals hold 9.70 electrons, and dxy + dx²−y² − (dxz + dyz)/2 − dz² is −0.02, with z along the axis of Vzz. These counts move charge from anions to cations, so they compare only between sites with like neighbours, and to about 0.03 electron. A positive imbalance makes Vzz more positive, but uneven p orbitals, which aren't counted, often outweigh it.", "At La, Ni and Al, a coarser mesh of k-points may change the gradient by up to a quarter, or by 0.04 × 10²¹ V/m² where it is small."]}, "run_times": {"this_property": ["Our DFT code, r²SCAN single point with electric field gradients (4 atoms, 15,680 k-points): 40 s on 16 vCPUs (AMD EPYC).", "Our DFT code, r²SCAN single point with electric field gradients (4 atoms, 5,600 k-points): 50 s on 4 vCPUs (AMD EPYC).", "Our DFT code, r²SCAN single point (4 atoms, 3,125 k-points): 35 s on 4 vCPUs (AMD EPYC).", "Together these used 16 vCPU-minutes."]}}